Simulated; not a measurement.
{"formula": "Rh6Zn5As", "space_group": "Immm", "property": "plasma frequency and Fermi velocity", "method": {"name": "r²SCAN", "program": "The DFT code and BoltzTraP2 26.3.1", "known_error": "In our tests on 28 metals, its plasma frequencies missed the measured ones by 13% in the median and were mostly too high, most of all in the magnets Fe and FeSn, at 1.7 and 2.6 times the measured."}, "notes": ["BoltzTraP2 interpolated the bands from 1513 irreducible k-points. The sums over the Fermi surface are at 300 K, without spin–orbit coupling. The plasma frequency is Drude's, unscreened. All electrons are taken to have one mean free path λ, which isn't calculated. Correlations that make electrons heavier are left out."], "values": {"plasma_frequency_eV": 5.04, "rms_fermi_velocity_1e5_m_per_s": 6.67, "resistivity_times_mean_free_path_1e-16_ohm_m2": 13.6, "lowest_plasma_frequency_eV": 4.69, "highest_plasma_frequency_eV": 5.29, "resistivity_times_mean_free_path_along_best_axis_1e-16_ohm_m2": 12.8, "resistivity_times_mean_free_path_along_worst_axis_1e-16_ohm_m2": 15.2}, "structure": {"cell": {"a": 4.223, "b": 6.005, "c": 12.654}, "sites": [["Rh", "4g", 0, 0.2628, 0], ["Rh", "8l", 0, 0.2422, 0.3392], ["Zn", "2b", 0, 0.5, 0.5], ["Zn", "4i", 0, 0, 0.1656], ["Zn", "4j", 0.5, 0, 0.3213], ["As", "2c", 0.5, 0.5, 0]], "relaxed_in": "r²SCAN", "starting_structure": "a calculated one from the Alexandria database"}, "ground_state": {"method": "r²SCAN", "program": "dft", "energy_above_hull_meV_per_atom": 0, "magnetic_order": "none"}, "notes_on_the_results": {"notes": ["The plasma frequency is 5.29 eV along a, 5.13 along b and 4.69 along c, with a root mean square of 5.04. On their own k-mesh, these sums have 0.29 states per eV and atom at the Fermi level.", "The resistivity times λ is 12.8 × 10⁻¹⁶ Ω m² along b, 12.9 along a and 15.2 along c, with a harmonic mean of 13.6."]}, "run_times": {"this_property": ["r²SCAN single point with band energies, 8 runs (12 atoms, 320 k-points): from 10 s (bands at 93 k-points) to 29 s (bands at 756 k-points) on 16 vCPUs, summing to 2.8 min.", "BoltzTraP2, band interpolation and Boltzmann transport, 4 runs (12 atoms, 6 bands): from 9 s (221 irreducible k-points) to 21 s (1,513 irreducible k-points) on 4 vCPUs (Intel Xeon), summing to 51 s.", "Together these used 48 vCPU-minutes."]}}